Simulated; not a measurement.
{"formula": "Rb2C2", "space_group": "Pnma", "property": "band gap under pressure", "method": {"name": "r²SCAN, from cells of slightly less and more volume with the shape and atoms relaxed, at 0 K", "program": "dft", "known_error": "In our tests of r²SCAN on nine mostly stiff crystals without moments, the gap's dE/d ln V was on average 1.0 eV from the measured one and its dE/dP 7 meV per GPa, though a soft crystal's error per GPa can be many times that."}, "notes": ["The remaining notes are on the crystal's structure and ground state.", "The gap in r²SCAN is typically 20 to 30% too narrow, by our tests."], "caution": "Some of these results are doubtful; see the notes after them.", "structure": {"cell": {"a": 9.345, "b": 4.759, "c": 9.757}, "sites": [["Rb", "4c", 0.0116, 0.25, 0.1713], ["Rb", "4c", 0.1623, 0.25, 0.5731], ["C", "4c", 0.2091, 0.25, 0.9086], ["C", "4c", 0.3312, 0.25, 0.8539]], "relaxed_in": "r²SCAN", "starting_structure": "a calculated one from the Materials Project"}, "values": {"gap_slope_with_pressure_meV_per_GPa": 28.5, "gap_slope_with_log_volume_eV": -0.56, "least_direct_gap_slope_with_log_volume_eV": 0.15, "hydrostatic_bulk_modulus_GPa": 19.7}, "ground_state": {"method": "r²SCAN", "program": "dft", "energy_above_hull_meV_per_atom": 217, "band_gap_eV": 3.99, "magnetic_order": "none"}, "notes_on_the_results": {"notes": ["With 2% less and more volume (steps of 0.02 in ln V), and the shape and atoms relaxed, the pressure changes by +0.41 and −0.38 GPa, which is a bulk modulus of 19.7 GPa. Each 1% of volume changes a by 0.38%, b by 0.35% and c by 0.27%.", "The r²SCAN gap changes by +11 meV when squeezed and by −11 meV when stretched, so dE/d ln V is −0.56 eV and dE/dP is 28.5 meV per GPa.", "The least direct gap changes by −3 meV when squeezed and by +3 meV when stretched, so its dE/d ln V is 0.15 eV and its dE/dP is −7.4 meV per GPa.", "A slope of under 1 eV in the volume is within the method's error, so even its sign is unsure."]}, "run_times": {"this_property": ["r²SCAN relaxation in a fixed cell, 8 runs (16 atoms, 90 k-points): from 7 s to 21 s (both of those: 3 steps) on 16 vCPUs, summing to 1.7 min.", "r²SCAN single point with band energies, 3 runs (16 atoms, 24 k-points): from 5 s (bands at 53 k-points) to 13 s (bands at 65 k-points) on 16 vCPUs, summing to 30 s.", "Together these used 35 vCPU-minutes."]}}